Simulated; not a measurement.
{"series": "Capture at the levels of F_O–v_O in wurtzite ZnO", "what_changes": "the charge", "about": "These values are gathered from the members' own records, and the series may have further members that aren't given here. A pair of members is compared in the methods that have both. The methods disagree on it if two put it in opposite orders, each by more than any stated margin, and it's otherwise too close to tell if one is within that margin. Signs are counted likewise. A percentage is null where the mean size is within the margin. Agreement between methods doesn't show that they're right.", "quantities": [{"quantity": "the level above the valence band, in eV", "methods_and_checks": ["DFT, in supercells of 120 to 224 sites, with the screened hybrid HSE06, r²SCAN with 1/ε∞ of exact exchange (DD-r²SCAN), the middle-range hybrid HISS and plain r²SCAN. Each has its own band edges and its own curves, along the line between the two charges' minima. A small v is a vacancy. HSE06's levels passed their lab check, missing 55 measured ones, mostly in Si, Ge and GaN, by 0.13 eV on average (10% of the gap), while HISS's and r²SCAN's failed it. HSE06's differences within a host missed by 0.14 eV, nearly their own mean size, its only three in oxides were about 0.4 eV too shallow, and no gate oxide or silicon nitride was checked."], "members": [{"member": "(+3/+2)", "note": "+2 is never the stable charge. Its own record has further notes.", "HSE06": 1.56, "DD-r²SCAN": 2.06, "HISS": 2.2, "r²SCAN": 0.6}, {"member": "(+2/+1)", "note": "+2 is never the stable charge. Its own record has further notes. It's outside the gap in r²SCAN.", "HSE06": 0.86, "DD-r²SCAN": 1.41, "HISS": 1.51, "r²SCAN": -0.07}], "agreement": {"margin": 0.03, "all methods": {"on_each_pair's_order": {"disagree": 0}}, "DD-r²SCAN against HSE06": {"on_each_member's_sign": {"disagree": 0}, "on_each_pair's_order": {"disagree": 0}, "mean_difference": 0.525, "mean_absolute_difference_as_percent_of_the_mean_size": 43.4, "mean_absolute_difference_in_changes_between_members_as_percent_of_their_mean_size": 7.1}, "HISS against HSE06": {"on_each_member's_sign": {"disagree": 0}, "on_each_pair's_order": {"disagree": 0}, "mean_difference": 0.645, "mean_absolute_difference_as_percent_of_the_mean_size": 53.3, "mean_absolute_difference_in_changes_between_members_as_percent_of_their_mean_size": 1.4}, "r²SCAN against HSE06": {"on_each_pair's_order": {"disagree": 0}, "mean_difference": -0.945, "mean_absolute_difference_as_percent_of_the_mean_size": 78.1, "mean_absolute_difference_in_changes_between_members_as_percent_of_their_mean_size": 4.3}}}, {"quantity": "the mean of the two charges' relaxation energies, in eV", "methods_and_checks": ["DFT, in supercells of 120 to 224 sites, with the screened hybrid HSE06, r²SCAN with 1/ε∞ of exact exchange (DD-r²SCAN), the middle-range hybrid HISS and plain r²SCAN. Each has its own band edges and its own curves, along the line between the two charges' minima. A small v is a vacancy. These missed their lab check: 20 in HSE06, mostly in GaN, were too large by 0.17 eV on average (53% of their mean), as an offset and not a factor, though changes within a host were good to 28%."], "members": [{"member": "(+3/+2)", "note": "+2 is never the stable charge. Its own record has further notes. HSE06's, DD-r²SCAN's, HISS's and r²SCAN's rest on an extended curve.", "HISS": 1.34}, {"member": "(+2/+1)", "note": "+2 is never the stable charge. Its own record has further notes. r²SCAN's rests on an extended curve.", "HSE06": 1.1, "DD-r²SCAN": 1.19, "r²SCAN": 0.89}]}, {"quantity": "the classical barrier to capturing an electron, in eV, where the level is in the gap and the curves give one under 2.5", "methods_and_checks": ["DFT, in supercells of 120 to 224 sites, with the screened hybrid HSE06, r²SCAN with 1/ε∞ of exact exchange (DD-r²SCAN), the middle-range hybrid HISS and plain r²SCAN. Each has its own band edges and its own curves, along the line between the two charges' minima. A small v is a vacancy. These missed their lab check: half of 16 in HSE06 were 0.12 to 2.3 eV where the measured activation energy is under 0.09, so a high one doesn't show that the real capture is slow."], "members": [{"member": "(+3/+2)", "note": "+2 is never the stable charge. Its own record has further notes. HSE06's, DD-r²SCAN's, HISS's and r²SCAN's rest on an extended curve.", "HSE06": 0.01, "DD-r²SCAN": 0.0, "HISS": 0.0, "r²SCAN": 0.03}, {"member": "(+2/+1)", "note": "+2 is never the stable charge. Its own record has further notes."}]}, {"quantity": "the classical barrier to capturing a hole, in eV, where the level is in the gap and the curves give one under 2.5", "methods_and_checks": ["DFT, in supercells of 120 to 224 sites, with the screened hybrid HSE06, r²SCAN with 1/ε∞ of exact exchange (DD-r²SCAN), the middle-range hybrid HISS and plain r²SCAN. Each has its own band edges and its own curves, along the line between the two charges' minima. A small v is a vacancy. These missed their lab check: half of 16 in HSE06 were 0.12 to 2.3 eV where the measured activation energy is under 0.09, so a high one doesn't show that the real capture is slow."], "members": [{"member": "(+3/+2)", "note": "+2 is never the stable charge. Its own record has further notes.", "HSE06": 0.0, "DD-r²SCAN": 0.08, "HISS": 0.09}, {"member": "(+2/+1)", "note": "+2 is never the stable charge. Its own record has further notes. DD-r²SCAN's rests on an extended curve.", "HSE06": 0.01, "DD-r²SCAN": 0.02, "HISS": 0.01}]}]}